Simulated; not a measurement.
{"formula": "Zr2GeAs3", "space_group": "P-4m2", "property": "relaxed structure and formation energy", "method": {"name": "r²SCAN", "program": "dft", "known_error": "On compounds other than oxides and halides in our tests, it missed measured formation enthalpies by 0.06 eV per atom and volumes by 1.6% on average. Its competing phases and elements may have used any of our builds. Put on one zero, their energies agreed within 0.13 meV per atom in nine of ten, but about one magnetic run in fifty ended in another state."}, "notes": ["A learned potential took the relaxation's first steps, and DFT finished it. No distortion of lower symmetry was looked for, except any that an order of spins or orbitals brings, so the crystal may be unstable against one.", "The hull is built from a list of measured and predicted phases of these elements, in the same method. Most of those were relaxed by a learned potential and then loosely by DFT, which in a few left the potential's cell as it was.", "In our tests the cohesive energies of 22 transition metals missed by 0.4 eV per atom on average, and a compound carries its elements' errors in proportion.", "The states at the Fermi level are averaged over about 0.1 eV.", "A label such as As1 counts that element's sites, in the structure's order.", "The formation energy is relative to ω-Zr (lower in r²SCAN than its usual form), diamond Ge and black As (not its usual form).", "Our list of phases has no other structure of this formula, so none was compared."], "structure": {"cell": {"a": 3.717, "c": 8.277}, "sites": [["Zr", "2g", 0, 0.5, 0.2685], ["Ge", "1a", 0, 0, 0], ["As", "1b", 0.5, 0.5, 0], ["As", "2g", 0, 0.5, 0.6169]], "relaxed_in": "r²SCAN", "before_relaxation": {"source": "a calculated one, made by putting other elements into a structure from the Materials Project or the Crystallography Open Database and relaxing it with the learned potential PET-OMat", "space_group": "P-4m2", "cell": {"a": 3.732, "c": 8.333}, "sites": [["Zr", "2g", 0, 0.5, 0.266], ["Ge", "1a", 0, 0, 0], ["As", "1b", 0.5, 0.5, 0], ["As", "2g", 0, 0.5, 0.6144]]}}, "values": {"formation_energy_eV_per_atom": -0.894, "energy_above_hull_meV_per_atom": 29, "cohesive_energy_eV_per_atom": 4.87, "band_gap_eV": 0.0, "states_at_fermi_level_per_eV_per_atom": 0.3, "unenhanced_sommerfeld_coefficient_mJ_per_K2_per_mol_of_atoms": 0.71, "density_g_per_cm3": 6.97, "volume_Å3_per_atom": 19.05, "magnetic_order": "none", "dimensions_of_bonding": 3, "is_polar": false, "nearest_neighbours_Å": {"Ge–As": 2.63, "Zr–As": 2.79}, "neighbours": {"Zr": "7 As (4 at 2.79, 1 at 2.88 and 2 at 2.90 Å), 2 Ge at 2.90 Å and 4 Zr at 3.72 Å", "Ge": "4 As at 2.63 Å and 4 Zr at 2.90 Å", "As1": "4 Ge at 2.63 Å and 4 Zr at 2.90 Å", "As2": "5 Zr (4 at 2.79 and 1 at 2.88 Å)"}, "shortest_distances_of_other_pairs_Å": {"Ge–Ge": 3.72}, "lowest_mixture_of_other_formulas": [{"formula": "ZrAs2", "space_group": "Pnma", "share_of_atoms": 0.5, "formation_energy_eV_per_atom": -0.959, "structure_is_from": "the Materials Project"}, {"formula": "ZrAs", "space_group": "P6_3/mmc", "share_of_atoms": 0.333, "formation_energy_eV_per_atom": -1.332, "structure_is_from": "the Materials Project"}, {"formula": "Ge", "share_of_atoms": 0.167}], "energy_above_that_mixture_meV_per_atom": 29}, "notes_on_the_results": {"notes": ["Through its 7 As, Zr shares faces with 2 Zr, edges with 6 Zr and 2 Ge, and corners with 8 Zr and 4 Ge. Through its 4 As, Ge shares edges with 4 Zr and 4 Ge, and corners with 8 Zr and 4 Ge (Ge–As–Ge 180°).", "No lower state came from starting with parallel spins."]}, "run_times": {"relaxation_and_ground_state": ["The learned potential PET-MAD, first guess at the structure, which DFT may not use (6 atoms): 13 s on 4 vCPUs (AMD EPYC).", "r²SCAN single point, 5 runs (6 atoms): from 6 s (294 k-points, light settings) to 17 s (768 k-points) on 4 vCPUs, summing to 47 s.", "r²SCAN relaxation (6 atoms, 300 k-points, 6 steps): 21 s on 4 vCPUs (Intel Xeon Platinum 8375C).", "r²SCAN single point with band energies (6 atoms, 384 k-points, bands at 198 k-points): 13 s on 4 vCPUs (Intel Xeon 6975P-C).", "Together these used 6.3 vCPU-minutes."]}}